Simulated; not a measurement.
{"formula": "Rb3HgZn2F9", "space_group": "P-3m1", "property": "relaxed structure and formation energy", "method": {"name": "r²SCAN", "program": "dft", "known_error": "On oxides and halides in our tests, it missed measured formation enthalpies by 0.07 eV per atom and volumes by 1% on average. Its competing phases and elements may have used any of our builds. Put on one zero, their energies agreed within 0.13 meV per atom in nine of ten, but about one magnetic run in fifty ended in another state."}, "notes": ["A learned potential took the relaxation's first steps, and DFT finished it. No distortion of lower symmetry was looked for, except any that an order of spins or orbitals brings, so the crystal may be unstable against one.", "The values with spin–orbit coupling rest on a further run, with no atom moved. All the others leave it out.", "The hull is built from a list of measured and predicted phases of these elements, in the same method. Most of those were relaxed by a learned potential and then loosely by DFT, which in a few left the potential's cell as it was.", "A label such as Rb1 counts that element's sites, in the structure's order.", "The formation energy is relative to bcc Rb, solid Hg, hcp Zn and F₂ molecules.", "Our list of phases has no other structure of this formula, so none was compared.", "The gap of a halide in r²SCAN is typically 25 to 35% too narrow, by our tests."], "values": {"formation_energy_eV_per_atom": -2.605, "energy_above_hull_meV_per_atom": 2, "cohesive_energy_eV_per_atom": 3.51, "band_gap_eV": 2.74, "gap_is_direct": false, "least_direct_gap_eV": 3.09, "density_g_per_cm3": 5.51, "volume_Å3_per_atom": 15.25, "magnetic_order": "none", "formation_energy_with_spin_orbit_eV_per_atom": -2.601, "band_gap_with_spin_orbit_eV": 2.69, "least_direct_gap_with_spin_orbit_eV": 3.04, "dimensions_of_bonding": 3, "is_polar": false, "nearest_neighbours_Å": {"Zn–F": 2.02, "Hg–F": 2.28, "Rb–F": 2.96}, "neighbours": {"Rb1": "12 F (6 at 2.96 and 6 at 2.99 Å) [RbF₁₂ cuboctahedron]", "Rb2": "12 F (6 at 2.99, 3 at 3.00 and 3 at 3.07 Å) [RbF₁₂ cuboctahedron]", "Hg": "6 F at 2.28 Å [HgF₆ octahedron]", "Zn": "6 F (3 at 2.02 and 3 at 2.06 Å) [ZnF₆ octahedron]", "F1": "2 Zn at 2.06 Å (180° apart) and 4 Rb (2 at 2.99 and 2 at 3.00 Å)", "F2": "1 Zn at 2.02 Å, 1 Hg at 2.28 Å (Zn–F–Hg 180°) and 4 Rb (1 at 2.96, 2 at 2.99 and 1 at 3.07 Å)"}, "shortest_distances_of_other_pairs_Å": {"Rb–Zn": 3.57, "Rb–Hg": 3.67}, "lowest_mixture_of_other_formulas": [{"formula": "Rb2HgZnF6", "space_group": "Fm-3m", "share_of_atoms": 0.667, "formation_energy_eV_per_atom": -2.502, "structure_is_from": "Alexandria"}, {"formula": "RbZnF3", "space_group": "Pm-3m", "share_of_atoms": 0.333, "formation_energy_eV_per_atom": -2.817, "structure_is_by_analogy": true}], "energy_above_that_mixture_meV_per_atom": 2}, "structure": {"cell": {"a": 5.98, "c": 7.387}, "sites": [["Rb", "1a", 0, 0, 0], ["Rb", "2d", "1/3", "2/3", 0.3326], ["Hg", "1b", 0, 0, 0.5], ["Zn", "2d", "1/3", "2/3", 0.8488], ["F", "3e", 0.5, 0, 0], ["F", "6i", 0.1768, 0.8232, 0.685]], "relaxed_in": "r²SCAN", "before_relaxation": {"source": "a calculated one from the Alexandria database", "space_group": "P-3m1", "cell": {"a": 6.099, "c": 7.53}, "sites": [["Rb", "1a", 0, 0, 0], ["Rb", "2d", "1/3", "2/3", 0.3319], ["Hg", "1b", 0, 0, 0.5], ["Zn", "2d", "1/3", "2/3", 0.848], ["F", "3e", 0.5, 0, 0], ["F", "6i", 0.1765, 0.8235, 0.6845]]}}, "notes_on_the_results": {"notes": ["Through its 6 F, Hg shares corners with 6 Zn. Through its 6 F, Zn shares corners with 3 Hg and 3 Zn (Zn–F–Zn 180°). That count leaves out Rb.", "The relaxed crystal is itself among the listed phases, one from Alexandria.", "No moments survive from a start with parallel spins.", "The band gap is indirect, from A to Γ. The least direct gap lies at a point near k = (0.06, 0, 0.15). Here k is in the reciprocal axes of the conventional cell."]}, "run_times": {"relaxation_and_ground_state": ["The learned potential PET-MAD, first guess at the structure, which DFT may not use (15 atoms): 14 s on 4 vCPUs (AMD EPYC).", "r²SCAN single point, 3 runs (15 atoms): from 11 s (36 k-points) to 24 s (240 k-points) on 4 vCPUs (Intel Xeon), summing to 49 s.", "r²SCAN relaxation (15 atoms, 48 k-points, 5 steps): 18 s on 4 vCPUs (Intel Xeon).", "r²SCAN single point with band energies, 4 runs (15 atoms, 48 k-points): from 18 s (bands at 12 k-points) to 19 s (bands at 18 k-points) on 4 vCPUs (Intel Xeon), summing to 74 s.", "r²SCAN+SOC single point with band energies (15 atoms, 36 k-points, bands at 10 k-points): 15 s on 16 vCPUs (Intel Xeon).", "Together these used 14 vCPU-minutes."]}}